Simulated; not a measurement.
{"formula": "ZrPt7", "space_group": "I4/mmm", "property": "optical response and colour of a metal", "method": {"name": "r²SCAN", "program": "dft", "known_error": "In our tests on 21 metals, its reflectance near 633 nm missed the measured one by 4 percentage points in the median, but by 19 to 28 in copper, TiN and AuAl₂, and in an earlier test by 38 in VN."}, "notes": ["The spectrum is that of independent particles, without local fields or spin–orbit coupling. The free electrons' damping isn't calculated, but taken as 0.1 eV. The transitions between bands are smeared by 0.1 eV, and their lifetimes, which would smooth peaks and dips, are left out.", "A reflectance is a flat surface's at normal incidence, and the colour is that of its mirror reflection in daylight. They and ε are means over polarisations. The film is free-standing and has that mean ε, and the sunlight is AM1.5G. The sphere is far smaller than the wavelength, and a value for a range is a mean over photon energy.", "The lowest plasmon is taken as the first energy at which ε₁ rises through zero with an ε₂ under 2, or under 5 if that zero is sharp."], "values": {"unscreened_plasma_energy_of_free_electrons_eV": 4.18, "least_unscreened_plasma_energy_over_polarisations_eV": 2.94, "polarisation_of_plasmon_and_onset": "across c", "lowest_plasmon_eV": null, "interband_onset_eV": null, "reflectance_percent": {"450 nm": 56, "550 nm": 64, "633 nm": 69, "650 nm": 68}, "permittivity_at_633_nm": {"ε1": -12, "ε2": 30}, "interband_ε2": {"0.5 eV": 93, "0.75 eV": 84, "1 eV": 57, "1.25 eV": 49, "1.5 eV": 42, "2 eV": 28, "3 eV": 17, "5 eV": 8.6}, "plasmonic_quality_−ε1/ε2_at_633_nm": 0.4, "colour_CIELAB": {"L*": 84, "a*": 1, "b*": 8, "C*": 8}, "sunlight_absorbed_by_an_opaque_piece_percent": 32, "daylight_through_a_10_nm_film_percent": 18, "width_of_hyperbolic_range_eV": 0.0, "absorption_of_a_small_sphere_in_water_um2_per_um3": {"400 to 700 nm": 13, "700 to 1350 nm": 3.1}, "mean_interband_ε2_from_800_to_2500_nm": 64}, "structure": {"cell": {"a": 3.973, "c": 16.033}, "sites": [["Zr", "2a", 0, 0, 0], ["Pt", "2b", 0, 0, 0.5], ["Pt", "4e", 0, 0, 0.2544], ["Pt", "8g", 0, 0.5, 0.1238]], "relaxed_in": "r²SCAN", "starting_structure": "a calculated one from the Alexandria database"}, "ground_state": {"method": "r²SCAN", "program": "dft", "energy_above_hull_meV_per_atom": 29, "magnetic_order": "none"}, "notes_on_the_results": {"notes": ["The free electrons' plasma energy is 4.18 eV (4.7 across c and 2.9 along c). The plasmon is given for light polarised across c, where the crystal conducts best. That polarisation's ε₁ first rises through zero at 8.15 eV, but with an ε₂ of 4.2 that is too damped to count as a plasmon. With such a loss a zero counts only if its width is under a fifth of its energy, and this one's width is 6.91 eV. That polarisation has no plasmon up to 24 eV.", "For light polarised across c, the ε₂ of the transitions between bands is already over 1 at 0.3 eV, the lowest energy that is looked at, so no onset is given.", "At 633 nm, depending on the polarisation, it reflects 70% across c and 65% along c, a contrast of 5 points.", "The absorption of a small sphere of it in water has no strong, clear peak between 0.5 and 5 eV, but rises to 62 μm² per μm³ by 5 eV. The sphere's plasmon needs ε₁ near −3.5 and a small ε₂.", "From 0.85 eV to 1.38 eV, ε₁ is negative for one polarisation and positive for another, and that is the widest of several such stretches. But to count as hyperbolic it has to be larger in size than ε₂ in both, and no such range is 0.05 eV wide. Within that stretch it comes nearest at 1.20 eV, where ε is −18 + 46i across c and 12 + 56i along c."]}, "run_times": {"this_property": ["r²SCAN single point with independent-particle optics (8 atoms, 512 k-points, 149 bands, k·p interpolation between the k-points): 98 s on 4 vCPUs (AMD EPYC)."]}}